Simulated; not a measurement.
{"formula": "La5Ru3Al2", "space_group": "I2_13", "property": "thermal expansion", "method": {"name": "the quasi-harmonic approximation to first order (Grüneisen's relation), by finite displacements in r²SCAN", "program": "The DFT code for the forces and stresses, with our own scripts for the phonons and their sums", "known_error": "In our test of r²SCAN on 24 metals, mostly elements, the mean coefficient near 300 K was typically 10% from the measured one, and nine in ten were within 27%."}, "notes": ["The phonons are frozen waves at one special wavevector, in a supercell of 40 atoms, with the crystal pulled and pushed by up to 0.8%.", "The modes and the stiffness are kept as at 0 K, so above 300 K a real crystal's coefficient usually rises further than these do.", "The full quasi-harmonic approximation, which lets the crystal soften as it swells, is no surer than the first order. Here the full approximation takes each frequency as a straight line in the strain. In our test on seven cubic crystals, a fifth to a third of its rise over the first-order value came from that simplification.", "In our test, a finer set of wavevectors typically moved the Grüneisen parameter of a group of modes by under 0.1, but by up to 0.4, and its mean frequency by up to 6%.", "The listed modes are at the volume of 0 K, and their Grüneisen parameters are for pressure from all sides. A single mode's is less sure than a group's, above all at a low frequency.", "Left out are defects, melting and other changes of phase, and any anharmonicity beyond the modes' shift with strain.", "A mean coefficient is over the directions, and at one temperature unless a range is named. The bulk moduli are Reuss's bound. Those at 0 and 300 K are the static lattice's at those temperatures' volumes, so they have only the softening that comes from swelling. The modes are grouped by frequency, and their Grüneisen parameters are weighted by heat capacity. Those, the thermal pressures and any compliances are at the volume of 0 K with zero-point motion, and the mean coefficient is the thermal pressure over three times the modulus there."], "values": {"mean_linear_expansion_at_300_K_1e-6_per_K": 12.0, "mean_linear_expansion_by_temperature_1e-6_per_K": {"100 K": 9.9, "200 K": 11.6, "300 K": 12.0, "400 K": 12.1, "500 K": 12.2, "700 K": 12.3, "1000 K": 12.4, "1300 K": 12.4}, "mean_linear_expansion_from_300_to_1000_K_1e-6_per_K": 12.3, "fully_quasi_harmonic_expansion_at_300_K_1e-6_per_K": 12.9, "mean_gruneisen_parameter_at_300_K": 1.57, "mean_frequency_by_third_of_the_modes_cm-1": {"lowest": 62, "middle": 97, "highest": 203}, "gruneisen_parameter_by_third_of_the_modes": {"lowest": 2.0, "middle": 1.5, "highest": 1.2}, "part_of_mean_expansion_by_third_of_the_modes_1e-6_per_K": {"lowest": 5.3, "middle": 3.7, "highest": 3.0}, "thermal_pressure_at_300_K_MPa_per_K": 2.6, "zero_point_swelling_percent_of_volume": 0.29, "volume_at_300_K_Å3_per_atom": 24.92, "density_at_300_K_g_per_cm3": 7.01, "static_bulk_modulus_GPa": 73, "bulk_modulus_at_0_K_GPa": 72, "bulk_modulus_at_300_K_GPa": 70, "heat_capacity_at_constant_pressure_at_300_K_J_per_K_mol_atoms": 24.9, "specific_heat_at_300_K_J_per_g_K": 0.237, "electrons_part_of_heat_capacity_J_per_K_mol_atoms": 0.4, "calculated_wavevectors": [{"at": "H", "modes_as_cm-1_and_gruneisen_parameter": [[29, 6.3], [29, 6.3], [53, 3.0], [53, 2.0], [53, 2.0], [55, 1.6], [55, 1.6], [55, 1.6], [58, 1.2], [58, 1.2], [58, 1.2], [62, 1.9], [75, 0.9], [75, 0.9], [75, 0.9], [77, 3.0], [77, 3.0], [81, 0.7], [81, 0.7], [81, 0.7], [81, 2.4], [83, 2.0], [83, 2.0], [83, 2.0], [91, 0.5], [91, 0.5], [91, 1.9], [91, 1.9], [91, 1.9], [98, 1.4], [98, 1.4], [98, 1.4], [104, 1.4], [104, 1.4], [104, 1.4], [110, 1.0], [110, 1.0], [110, 1.0], [112, 1.4], [112, 1.4], [116, 0.9], [119, 1.4], [126, 1.4], [126, 1.4], [126, 1.4], [133, 0.8], [133, 0.8], [133, 0.8], [229, 1.04], [229, 1.04], [229, 1.04], [241, 1.01], [263, 1.57], [263, 1.57], [263, 1.57], [264, 1.57], [264, 1.57], [269, 1.45], [269, 1.45], [269, 1.45]]}]}, "structure": {"cell": {"a": 9.952}, "sites": [["La", "8a", 0.1049, 0.1049, 0.1049], ["La", "12b", 0.4405, 0, 0.25], ["Ru", "12b", 0.8655, 0, 0.25], ["Al", "8a", 0.2924, 0.2924, 0.2924]], "relaxed_in": "r²SCAN", "starting_structure": "a calculated one from the Materials Project"}, "ground_state": {"method": "r²SCAN", "program": "dft", "energy_above_hull_meV_per_atom": 0, "magnetic_order": "none"}, "notes_on_the_results": {"notes": ["The wavevectors were chosen by the learned potentials PET-MAD and PET-OMat, which give 12.1 and 10.2 × 10⁻⁶/K for the mean coefficient at 300 K, on structures that the potentials relaxed and DFT didn't. In our tests such a set typically missed a denser one's mean coefficient by 1%, and one time in ten by 4%.", "No mode at these wavevectors has a negative Grüneisen parameter.", "In DFT the crystal has no imaginary mode at the wavevectors that were calculated for these numbers, near the volume that zero-point motion gives it. The electrons are smeared by 0.25 eV, which can hide an instability that comes from states near the Fermi level. The crystal is stable throughout the zone in the learned potentials PET-MAD and PET-OMat, on structures that the potentials relaxed and DFT didn't.", "A separate calculation of its harmonic spectrum, by frozen waves, found no imaginary mode at its own wavevectors."]}, "run_times": {"this_property": ["The learned potential PET-MAD, relaxation, and quasi-harmonic phonons in supercells (20-atom unit cell): 1.9 min on 4 vCPUs (AMD EPYC).", "The learned potential PET-OMat, relaxation, and quasi-harmonic phonons in supercells (20-atom unit cell): 1.7 min on 4 vCPUs (AMD EPYC).", "r²SCAN single point, 14 runs (20 atoms, 5×5×5 k-mesh): 42 s to 1.8 min each on 4 vCPUs (Intel Xeon), summing to 17 min.", "r²SCAN single point, 12 runs (40 atoms, 36 k-points): 77 s to 4.3 min each on 16 vCPUs (Intel Xeon), summing to 28 min.", "Together these used 8.9 vCPU-hours."]}}